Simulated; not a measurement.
{"formula": "La4YS4", "space_group": "I4/m", "property": "optical response and colour of a metal", "method": {"name": "r²SCAN+rVV10", "program": "dft", "known_error": "In our tests on 21 metals, its reflectance near 633 nm missed the measured one by 4 percentage points in the median, but by 19 to 28 in copper, TiN and AuAl₂, and in an earlier test by 38 in VN."}, "notes": ["The spectrum is that of independent particles, without local fields or spin–orbit coupling. The free electrons' damping isn't calculated, but taken as 0.1 eV. The transitions between bands are smeared by 0.1 eV, and their lifetimes, which would smooth peaks and dips, are left out.", "A reflectance is a flat surface's at normal incidence, and the colour is that of its mirror reflection in daylight. They and ε are means over polarisations. The film is free-standing and has that mean ε, and the sunlight is AM1.5G. The sphere is far smaller than the wavelength, and a value for a range is a mean over photon energy.", "r²SCAN+rVV10 misplaces the f levels of La, so the transitions from or to them are unreliable.", "The lowest plasmon is taken as the first energy at which ε₁ rises through zero with an ε₂ under 2, or under 5 if that zero is sharp. The strongest peak of energy loss can lie far higher. Over 8 eV ε₁ often grazes zero, so the plasmon can be many eV wide, and another zero could have counted. Its energy hasn't been tested against measurement."], "structure": {"cell": {"a": 9.048, "c": 5.859}, "sites": [["La", "8h", 0.2014, 0.4025, 0], ["Y", "2a", 0, 0, 0], ["S", "8h", 0.0958, 0.7087, 0]], "relaxed_in": "r²SCAN+rVV10", "starting_structure": "a calculated one from the Alexandria database"}, "values": {"unscreened_plasma_energy_of_free_electrons_eV": 3.68, "least_unscreened_plasma_energy_over_polarisations_eV": 3.31, "polarisation_of_plasmon_and_onset": "along c", "lowest_plasmon_eV": 12.11, "interband_onset_eV": null, "reflectance_percent": {"450 nm": 28, "550 nm": 35, "633 nm": 53, "650 nm": 57}, "permittivity_at_633_nm": {"ε1": -3.6, "ε2": 4.4}, "interband_ε2": {"0.5 eV": 58, "0.75 eV": 41, "1 eV": 23, "1.25 eV": 12, "1.5 eV": 8.0, "2 eV": 4.1, "3 eV": 4.6, "5 eV": 3.3}, "plasmonic_quality_−ε1/ε2_at_633_nm": 0.83, "colour_CIELAB": {"L*": 67, "a*": 10, "b*": 12, "C*": 15}, "sunlight_absorbed_by_an_opaque_piece_percent": 44, "daylight_through_a_10_nm_film_percent": 62, "width_of_hyperbolic_range_eV": 0.0, "absorption_of_a_small_sphere_in_water_um2_per_um3": {"400 to 700 nm": 38, "700 to 1350 nm": 9.7}, "mean_interband_ε2_from_800_to_2500_nm": 26}, "ground_state": {"method": "r²SCAN+rVV10", "program": "dft", "energy_above_hull_meV_per_atom": 81, "magnetic_order": "none"}, "notes_on_the_results": {"notes": ["The free electrons' plasma energy is 3.68 eV (3.3 across c and 4.3 along c). The plasmon is given for light polarised along c, where the crystal conducts best. That polarisation's ε₁ first rises through zero at 2.49 eV, but with an ε₂ of 2.8 that is too damped to count as a plasmon. With such a loss a zero counts only if its width is under a fifth of its energy, and this one's width is 0.57 eV. The lowest zero that is sharp, or has little loss, is the plasmon at 12.11 eV.", "Up to 8 eV, the mean ε₂ of the transitions between bands has a local peak of 8.2 at 5.9 eV. For light polarised along c, the ε₂ of the transitions between bands is already over 1 at 0.3 eV, the lowest energy that is looked at, so no onset is given. A clear window, in which it stays under 1 just above the plasmon, is looked for only where the plasmon lies under 5 eV.", "At 633 nm, by axis, ε is −2.9 + 4.1i across c and −5.0 + 5.0i along c. Depending on the polarisation, it reflects 49% across c and 60% along c, a contrast of 11 points.", "Between 0.5 and 5 eV, a small sphere of it in water absorbs with its most prominent peak at 1.98 eV, where its cross-section for each volume is 47 μm² per μm³ and ε is −2.5 + 4.1i for the polarisation that absorbs most. The sphere's plasmon needs ε₁ near −3.5 and a small ε₂.", "From 2.25 eV to 2.49 eV, ε₁ is negative for one polarisation and positive for another, and that is the widest of several such stretches. But to count as hyperbolic it has to be larger in size than ε₂ in both, and no such range is 0.05 eV wide. Within that stretch it comes nearest at 2.40 eV, where ε is 0.41 + 5.8i across c and −0.89 + 3.0i along c."]}, "run_times": {"this_property": ["r²SCAN+rVV10 single point with independent-particle optics (9 atoms, 256 k-points, 128-point k-mesh for the optics, 161 bands, k·p interpolation between the k-points): 95 s on 4 vCPUs (AMD EPYC)."]}}